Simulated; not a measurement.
{"fragment": "CNH2", "formula": "CH2N", "face": "Mo(111)", "about": "Part of a network of reactions for the thermal atomic layer deposition of Mo on itself. The slab was cut from the crystal at rev-vdW-DF2's lattice (a = 3.149 Å), and is 9.7 Å thick, with its lowest 50% of atoms held. In rev-vdW-DF2 its surface energy is 8% above that of the lowest face that was tried, (110). In rev-vdW-DF2's tests of this slab with Cl, CO and an adatom, a finer k-mesh than the energies' moved an energy of adsorption by up to 0.03 eV (1.5%), a wider cell (where the site was the same) by 0.010 eV (0.6%), and more held layers by 0.06 eV (3.7%), where the percentages are of those energies' mean size.", "method": "Plane-wave PAW DFT. rev-vdW-DF2 made the structures and vibrations, from starts that learned potentials proposed, and r²SCAN+rVV10, optB88-vdW and RPBE are single points on those structures. optB88-vdW is close kin to rev-vdW-DF2, so their agreement shows little, and RPBE has no dispersion, so it binds large fragments too weakly. A star marks what is adsorbed. Each fragment is alone in its cell on a clean face, where a film that grows is crowded and rough. Energies are electronic, with no zero-point energy unless they say so. The slab is Mo84, with its lowest 42 atoms held, in a cell of 1.20 nm² by 25 Å, with a dipole correction. Its k-mesh is 2×2 shifted for structures and 3×3 shifted for energies, which are extrapolated from a Gaussian smearing of 0.2 eV. Each energy had a search for lower electronic states. rev-vdW-DF2's also tested for a magnet, and the other methods have spin only where it found one. Free molecules and solids were relaxed in rev-vdW-DF2 too, in cells and meshes of their own, and each method has one cutoff for them and the slab. Atoms count as bonded within 1.22 times the sum of their covalent radii plus 0.1 Å, and hollows of different stacking aren't told apart. Wavenumbers are with the slab held still, so by the reduced mass the stretch of a bond to one of its atoms is too low, by up to about half where that atom is much the lighter.", "search": "The learned potential PET-MAD relaxed 40 starts, which were made by docking it at random sites. It then tried 16 changes to the lowest. Another learned potential relaxed 96 more starts. DFT relaxed 2 of the proposed structures.", "known_errors": ["Against 9 binding energies of H, O and small molecules on Ru, Rh and Ir, derived from measurements, the mean absolute error was 0.33 eV (29% of the mean size) in rev-vdW-DF2, 0.49 (43%) in r²SCAN+rVV10, 0.33 (29%) in optB88-vdW and 0.29 (25%) in RPBE. In rev-vdW-DF2, all of them were too strong. RPBE's error is mostly that of NH₃ and two alkanes, which it binds too weakly or not at all. In rev-vdW-DF2, 7 differences between them of over 0.2 eV (0.61 on average) were 25% off, and 100% had the right sign. So rev-vdW-DF2 missed our pass mark (0.2 eV and 25%, with differences under 50% off and 85% right in sign). Trends between faces are barely tested. No measured case had a halogen, a precursor or a large ligand, or was on Mo or a compound.", "A random 75 early fragments were searched again, about three times as hard and from another seed. In rev-vdW-DF2 that found a state over 0.1 eV lower (3% of a mean formation energy) in 6 of them, by at most 0.8 eV. The larger ones among them had had about 50 to 65 starts on PET-MAD, where later ones have 112."], "formation_energy_eV": {"reaction": "CH4(g) + NH3(g) → CNH2* + 2.5 H2(g)", "rev-vdW-DF2": 0.51, "r²SCAN+rVV10": 0.65, "optB88-vdW": 0.59, "RPBE": 1.35, "range": "0.84 eV, 108% of their mean size (0.14 eV without RPBE)", "signs": "agree"}, "in_rev-vdW-DF2": {"bonded": "C to 4 Mo; N to 1 Mo", "bonds_to_the_slab_Å": {"C1–Mo(s)": [2.1, 2.12, 2.23, 2.25], "N2–Mo(s)": [2.27]}, "own_bonds_Å": {"C1–N2": 1.44, "N2–H3": 1.02, "N2–H4": 1.03}, "bader_charge_e": -0.94, "bader_charges_e": {"C1": -0.59, "N2": -1.09, "H3": 0.38, "H4": 0.37}, "work_function_eV": {"clean": 4.27, "with_it": 3.87}, "d_band_centre_of_the_bonded_atoms_when_clean_eV": -0.17, "largest_move_of_a_slab_atom_Å": 0.21, "wavenumbers_cm-1": "174 262 384 426 441 584 779 1070 1083 1529 3289 3393", "poses_and_their_eV_above_it_on_the_structures_mesh": [["C to 4 Mo; N to 1 Mo", 0.0], ["C to 4 Mo; N to 1 Mo", 0.58]], "structure_Å": "C1 0.00 0.00 0.49; N2 -0.69 0.23 1.73; H3 -0.12 0.65 2.48; H4 -1.28 -0.54 2.07; Mo(s) -0.70 -0.82 -1.34; Mo(s) 1.15 1.29 -0.70; Mo(s) -1.56 1.55 0.10; Mo(s) 1.79 -1.28 0.01"}, "run_times": ["a search for a fragment's poses with the learned potential PET-MAD (88 atoms): 127 s on 16 vCPUs (AMD EPYC).", "relaxations with a learned potential, and not DFT (88 atoms): 14 s on one shared H100.", "rev-vdW-DF2 relaxation of a slab, 3 runs (84 to 88 atoms): 71 to 339 s each on 16 vCPUs (Intel Xeon).", "rev-vdW-DF2 single point on a slab, with a search for lower electronic states, 3 runs (84 to 88 atoms): 55 to 929 s each on 16 vCPUs (AMD EPYC, Intel Xeon).", "r²SCAN+rVV10 single point on a slab, with a search for lower electronic states, 2 runs (84 to 88 atoms): 183 to 245 s each on 16 vCPUs (AMD EPYC).", "optB88-vdW single point on a slab, with a search for lower electronic states, 2 runs (84 to 88 atoms): 81 to 140 s each on 16 vCPUs (Intel Xeon).", "RPBE single point on a slab, with a search for lower electronic states, 2 runs (84 to 88 atoms): 108 to 168 s each on 16 vCPUs (Intel Xeon).", "rev-vdW-DF2 force constants of an adsorbate by finite differences in the DFT code (88 atoms): 1,620 s on 16 vCPUs (Intel Xeon)."]}